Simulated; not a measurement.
{"formula": "BaAg2PuCl8", "space_group": "P-1", "property": "band gap", "method": {"name": "HSE06, without phonons or spin–orbit coupling", "program": "dft", "known_error": "We have no test on such magnets, and in our tests on four magnetic dioxides of actinides HSE06 missed the measured gap by 0.3 eV on average."}, "notes": ["HSE06 with spin–orbit coupling isn't set up here for magnets.", "Spin–orbit coupling, which is left out, splits a partly filled f shell, and may change this gap markedly.", "Coordinates of k are in the reciprocal axes of the conventional cell.", "The remaining notes are on the crystal's structure and ground state.", "A partly filled 5f shell has several states in r²SCAN, and a calculation can end in one that is up to 0.1 eV per atom above the lowest, with another gap and another ranking of the magnetic orders.", "r²SCAN puts the filled 5f levels of plutonium too high and the empty ones too low, so the real gap may be much wider than r²SCAN's, as it was by 1.5 to 2 eV in our tests of three dioxides.", "The ground state's two gaps alone don't show whether spin–orbit coupling has inverted the bands.", "r²SCAN+rVV10 can choose the wrong magnetic order, or give one to a crystal that really has none."], "caution": "The crystal's structure or ground state is in some doubt; see the notes after the results.", "structure": {"cell": {"a": 6.18, "b": 6.526, "c": 9.079, "alpha": 113.33, "beta": 92.02, "gamma": 98.67}, "sites": [["Ag", "2i", 0.4702, 0.2728, 0.7916], ["Ba", "1a", 0, 0, 0], ["Pu", "1b", 0, 0, 0.5], ["Cl", "2i", 0.071, 0.7111, 0.2086], ["Cl", "2i", 0.1396, 0.7795, 0.6569], ["Cl", "2i", 0.3796, 0.2394, 0.5131], ["Cl", "2i", 0.4689, 0.2705, 0.0662]], "relaxed_in": "r²SCAN+rVV10", "starting_structure": "a calculated one from the Alexandria database"}, "values": {"band_gap_eV": 1.28, "gap_type": "direct", "valence_top_at": "zone-boundary point k = (0, 0, 0.5)", "conduction_bottom_at": "zone-boundary point k = (0, 0, 0.5)", "least_direct_gap_eV": 1.28, "band_gap_with_spin_orbit_eV": null}, "ground_state": {"method": "r²SCAN+rVV10", "program": "dft", "energy_above_hull_meV_per_atom": 65, "band_gap_eV": 0.31, "band_gap_with_spin_orbit_eV": 0.44, "magnetic_order": "ferromagnetic", "kind_of_order_is_decided_in_this_method": false}, "notes_on_the_results": {"notes": ["Both edges belong to the majority spin.", "The conduction bands are as low at the zone-boundary point k = (0.5, 0, −0.5), to within 0.01 eV.", "The remaining notes are on the crystal's structure and ground state.", "The crystal's relaxation moved far from the starting structure.", "The ground state's moments on plutonium are the spins alone, without the orbital moments that spin–orbit coupling brings. The real moments on plutonium, and their order, may be quite different, or they may vanish.", "The magnetic order is undecided, since the lowest states are too close to rank with confidence."]}, "run_times": {"this_property": ["HSE06 single point with band energies, 2 runs (12 atoms, 24 k-points, bands at 7 k-points, spin-polarised): 8.3 to 12 min each on 16 vCPUs (Intel Xeon).", "PBEsol+U single point, 2 runs (12 atoms, 12 k-points, spin-polarised): 24 to 45 s each on 4 vCPUs (Intel Xeon).", "PBEsol+U search for the lowest filling of the orbitals (12 atoms, 12 k-points, spin-polarised, light settings): 76 s on 4 vCPUs (Intel Xeon).", "Together these used 5.6 vCPU-hours."]}}